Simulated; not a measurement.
{"formula": "BiB3O6", "space_group": "P2_1/c", "property": "Seebeck coefficient against doping and temperature", "of": {"carriers": "electrons"}, "method": {"name": "Boltzmann equation at a constant relaxation time, on r²SCAN's bands with spin–orbit coupling", "program": "The DFT code and BoltzTraP2 26.3.1", "known_error": "In our only tests with gaps over 1 eV in r²SCAN, on three oxides and TiCoSb, whose gaps reach 2.2 eV, it fell short of all 14 measured coefficients, typically by a third. Our checks add no k-points between the lines that a note describes, so a value can occasionally be off by several times what they show, above all where many bands cross near an edge, as in a supercell."}, "notes": ["Each mass is that of one parabolic band with as many electrons and the same conductivity or Seebeck coefficient.", "The values without an axis are for grains of all orientations side by side. In so low a symmetry the axes are the conductivity's principal ones, which are found anew at each doping and temperature.", "While one sign of carrier conducts, the coefficient depends on how the relaxation time changes with energy, and not on its length. The second set of values has scattering in proportion to the density of states, which in doped crystals missed measurements by more, nearly always falling short, and sometimes had the wrong sign.", "The highest power factor is sought among the dopings of 10¹⁷ to 10²¹ per cm³ that give the coefficient the carriers' own sign, and leave the Fermi level within 0.5 eV of the gap.", "Doping only moves the Fermi level in the static crystal's bands, which is crude at 10²¹ per cm³. Phonon drag and polarons are left out, and whether the crystal can be so doped or so heated isn't calculated.", "The remaining notes are on the crystal's structure and ground state.", "With spin–orbit coupling a gap in r²SCAN is usually too narrow, so it needn't be nearer the real one than the gap without."], "caution": "Some of these results are doubtful; see the notes after them.", "values": {"net_doping_per_cm3": [1e+18, 1e+19, 1e+20, 1e+21], "seebeck_coefficient_microvolt_per_K": {"300 K": [-753, -555, -356, -156], "600 K": [-780, -582, -383, -178], "900 K": [-794, -596, -397, -193]}, "seebeck_coefficient_with_scattering_by_density_of_states_microvolt_per_K": {"300 K": [-742, -544, -346, -149], "600 K": [-779, -581, -382, -179], "900 K": [-805, -606, -408, -207]}, "seebeck_coefficient_by_axis_microvolt_per_K": {"best conducting": {"300 K": [-773, -574, -376, -174], "600 K": [-790, -592, -393, -188], "900 K": [-799, -600, -401, -196]}, "second": {"300 K": [-730, -532, -333, -129], "600 K": [-762, -564, -365, -160], "900 K": [-774, -576, -376, -171]}, "third": {"300 K": [-746, -548, -350, -151], "600 K": [-781, -583, -384, -181], "900 K": [-818, -619, -421, -222]}}, "conductivity_over_relaxation_time_1e18_per_ohm_m_s": {"300 K": [0.0021, 0.021, 0.21, 1.8], "600 K": [0.0012, 0.012, 0.12, 1.1], "900 K": [0.00083, 0.0083, 0.083, 0.75]}, "conductivity_over_relaxation_time_by_axis_1e18_per_ohm_m_s": {"best conducting": {"300 K": [0.0031, 0.031, 0.31, 2.8], "600 K": [0.002, 0.02, 0.2, 1.8], "900 K": [0.0014, 0.014, 0.14, 1.3]}, "second": {"300 K": [0.0023, 0.023, 0.22, 1.8], "600 K": [0.0011, 0.011, 0.11, 0.92], "900 K": [0.0007, 0.007, 0.069, 0.61]}, "third": {"300 K": [0.00093, 0.0093, 0.092, 0.77], "600 K": [0.00051, 0.0051, 0.051, 0.45], "900 K": [0.00037, 0.0037, 0.037, 0.34]}}, "fermi_level_above_the_conduction_band_bottom_eV": {"300 K": [-0.19, -0.13, -0.07, 0.0], "600 K": [-0.41, -0.29, -0.17, -0.05], "900 K": [-0.65, -0.47, -0.29, -0.1]}, "conductivity_mass_in_electron_masses": {"300 K": [13, 13, 14, 16], "600 K": [24, 24, 24, 27], "900 K": [34, 34, 34, 38]}, "seebeck_mass_in_electron_masses": {"300 K": [7.5, 7.5, 7.4, 6.4], "600 K": [4.6, 4.6, 4.6, 4.0], "900 K": [3.4, 3.4, 3.4, 3.0]}, "highest_power_factor_over_relaxation_time_1e10_W_per_m_K2_s": {"300 K": 4.6, "600 K": 3.4, "900 K": 2.8}, "doping_at_that_power_factor_per_cm3": {"300 K": 6e+20, "600 K": 8e+20, "900 K": 9e+20}, "seebeck_coefficient_at_that_power_factor_microvolt_per_K": {"300 K": -196, "600 K": -203, "900 K": -204}, "gap_of_these_bands_eV": 3.76}, "structure": {"cell": {"a": 4.425, "b": 6.735, "c": 14.001, "beta": 95.59}, "sites": [["Bi", "4e", 0.2206, 0.2017, 0.069], ["B", "4e", 0.1216, 0.081, 0.3599], ["B", "4e", 0.1726, 0.6899, 0.7476], ["B", "4e", 0.3436, 0.7409, 0.088], ["O", "4e", 0.0635, 0.1816, 0.2672], ["O", "4e", 0.158, 0.5632, 0.0936], ["O", "4e", 0.233, 0.6187, 0.8406], ["O", "4e", 0.2338, 0.6306, 0.506], ["O", "4e", 0.3413, 0.1891, 0.4273], ["O", "4e", 0.346, 0.6393, 0.6763]], "relaxed_in": "r²SCAN", "starting_structure": "a calculated one from the Materials Project"}, "ground_state": {"method": "r²SCAN", "program": "dft", "energy_above_hull_meV_per_atom": 6, "magnetic_order": "none"}, "notes_on_the_results": {"notes": ["The electrons are so heavy that they may hop rather than move in bands, which the calculation assumes.", "The bands have a gap of 3.76 eV, against a gap of 4.60 eV without spin–orbit coupling.", "The sums count the calculated bands' states within 1.2 eV of the band edges, with BoltzTraP2's limit on the Fermi function's argument (fd._FD_XMAX) set to 60. For the second set, our script finds the mean squared velocity at each energy in bins of 0.005 meV, on up to eight randomly shifted k-meshes.", "BoltzTraP2 interpolated the bands from 440 k-points that symmetry leaves distinct, and misses further points near the edges by about 1 meV. The crystal's lattice planes lie up to 13.9 Å apart, so each k-point near a band edge was put on a line of 16 across the zone, at right angles to those planes. As a check, the sums were repeated with lines of half as many, and with a Fourier series that is smoother from one line to the next, each time with other random shifts. That changes the given tables of Seebeck coefficients and conductivities by 5% or less, with a coefficient's size taken as at least 86 μV/K and at most 500.", "The remaining notes are on the crystal's structure and ground state.", "The crystal lies 6 meV per atom above another structure of this formula, one from the Materials Project in space group Pca2_1.", "Without spin–orbit coupling, a wide gap in r²SCAN of an oxide of Bi is typically within about 10% of the measured edge of absorption."]}, "run_times": {"this_property": ["r²SCAN+SOC single point with band energies, 3 runs (40 atoms, 30 k-points): from 44 s (bands at 13 k-points) to 74 s (bands at 80 k-points) on 16 vCPUs, summing to 3.0 min.", "r²SCAN+SOC single point with band energies, 3 runs (40 atoms, 30 k-points, bands at 119 k-points): 1.7 to 5.2 min each on 16 vCPUs (Intel Xeon), summing to 11 min.", "BoltzTraP2, band interpolation and Boltzmann transport, 3 runs (40 atoms, 20 bands): from 22 s (224 irreducible k-points) to 35 s (440 irreducible k-points) on 4 vCPUs (AMD EPYC), summing to 83 s.", "Together these used 3.7 vCPU-hours."]}}